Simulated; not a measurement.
{"formula": "Ag3Hg2In3Te8", "space_group": "P-4", "property": "surface energy and band edges", "of": {"face": "(1 0 2)", "terminations": ["AgHgIn2Te4, with Ag2HgInTe4 at 2.28 Å beneath it as cut", "Ag2HgInTe4, with AgHgIn2Te4 at 2.28 Å beneath it as cut"]}, "method": {"name": "r²SCAN+rVV10 on a slab, with HSE06 for the band edges that are marked so", "program": "dft", "known_error": "We haven't tested such a face's values against measurement."}, "notes": ["Those differ slightly, which adds to the error of any difference between the runs, and can by itself fail a check.", "The surface stress is rough: in our test on one face of a metal, it went from 0.8 to 1.9 N/m with the mesh and the thickness.", "The slab's two sides differ, so its energy and stress are their means, and any pair of numbers is in the order of the terminations.", "The slab is bare and stoichiometric. A learned potential (PET-OMat) chose its cut and starting positions, from which r²SCAN+rVV10 relaxed it, with its middle held. A reconstruction may have been missed.", "The remaining notes are on the crystal's structure and ground state.", "The ground state's band edges weren't searched for again with spin–orbit coupling, so its gap with that may be too wide. The ground state's two gaps alone don't show whether spin–orbit coupling has inverted the bands.", "r²SCAN+rVV10 puts Cu's and Ag's filled d levels too high, so such a compound's gap is typically 0.6 to 1.1 eV too narrow, and can close.", "With spin–orbit coupling a gap in r²SCAN+rVV10 is usually too narrow, unless the bands are inverted, so it needn't be nearer the real one than the gap without."], "caution": "Some of these results are doubtful; see the notes after them.", "structure": {"cell": {"a": 6.488, "c": 12.83}, "sites": [["Ag", "1a", 0, 0, 0], ["Ag", "2g", 0, 0.5, 0.2454], ["Hg", "1b", 0, 0, 0.5], ["Hg", "1d", 0.5, 0.5, 0.5], ["In", "1c", 0.5, 0.5, 0], ["In", "2g", 0, 0.5, 0.7504], ["Te", "4h", 0.2463, 0.2478, 0.1237], ["Te", "4h", 0.2452, 0.747, 0.3711]], "relaxed_in": "r²SCAN+rVV10", "starting_structure": "a calculated one from the Materials Project", "slab": {"atoms": 80, "thickness_A": 22.8, "surface_cell": {"a": 6.49, "b": 18.25, "gamma": 90.0}}}, "values": {"mean_surface_energy_J_per_m2": 0.4, "ionisation_energy_eV": null, "electron_affinity_eV": null, "mean_tensile_surface_stress_averaged_over_directions_N_per_m": 0.4, "outer_atoms_move_out_from_slab_middle_A": [{"Ag": -0.58, "Te": {"least": 0.04, "greatest": 0.42}, "In": {"least": -0.85, "greatest": -0.64}, "Hg": -0.55}, {"Te": {"least": -0.01, "greatest": 0.33}, "In": -0.78, "Ag": {"least": -0.68, "greatest": -0.57}, "Hg": -0.59}]}, "ground_state": {"method": "r²SCAN+rVV10", "program": "dft", "energy_above_hull_meV_per_atom": 3, "magnetic_order": "none"}, "notes_on_the_results": {"notes": ["Once relaxed, the slab seems to have an electric field inside, which tilts its levels from one face to the other. So its levels are unreliable, and aren't given as values.", "The slab has next to no gap, because its faces have states of their own or charge passes between them. Moments or a larger reconstruction could open a gap and lower the energy.", "The cut breaks 2.5 Ag–Te (2.77 Å), 2.5 In–Te (2.80 to 2.81 Å) and 1.7 Hg–Te (2.82 to 2.83 Å) bonds per nm², for the two new faces together.", "The values leave out spin–orbit coupling, which takes the crystal's gap from 0.27 to 0.07 eV, and can move both band edges. If it inverts the bands, the real face may have states that cross the gap.", "Another cut of this face, which the learned potential puts about as low or lower, wasn't calculated to the end or failed a check."]}, "run_times": {"this_property": ["The learned potential PET-OMat, first guess at the structure, which DFT may not use (16 atoms): 8 s on 4 vCPUs (Intel Xeon).", "The learned potential PET-OMat, screening and relaxations of candidate slabs, 4 runs (at most 128 atoms): from 52 s (1 face) to 6.6 min (13 faces) on 16 vCPUs (AMD EPYC), summing to 10 min.", "r²SCAN+rVV10 single point, 19 runs: from 34 s (16 atoms, 486 k-points) to 11 min (80 atoms, 27 k-points, cell with vacuum) on 16 vCPUs, summing to 75 min.", "r²SCAN+rVV10 single point (16 atoms, 9 k-points, cell with vacuum): 22 s on 4 vCPUs (AMD EPYC).", "r²SCAN+rVV10 single point, 4 runs (16 atoms): from 33 s (75 k-points) to 96 s (60 k-points) on 4 vCPUs, summing to 4.0 min.", "r²SCAN+rVV10 single point (16 atoms, 25 k-points, cell with vacuum): 4 s on one H100 GPU.", "r²SCAN+rVV10 single point, 2 runs (48 atoms, cell with vacuum): 64 s (12 k-points) and 6.3 min (10 k-points) on 16 vCPUs.", "r²SCAN+rVV10 relaxation in a fixed cell (16 atoms, 16 k-points, cell with vacuum, 4 steps): 3.2 min on 4 vCPUs (AMD EPYC 7R13).", "r²SCAN+rVV10 relaxation in a fixed cell, 2 runs (48 atoms, cell with vacuum): 2.4 min (8 k-points, 6 steps) and 4.6 min (6 k-points, 7 steps) on 16 vCPUs (AMD EPYC).", "r²SCAN+rVV10 relaxation in a fixed cell, 4 runs (cell with vacuum): from 72 s (32 atoms, 16 k-points, 6 steps) to 6.9 min (80 atoms, 8 k-points, 6 steps) on 16 vCPUs (Intel Xeon), summing to 20 min.", "r²SCAN+rVV10 single point with band energies, 4 runs: from 9 s (16 atoms, 75 k-points, bands at 1 k-point) to 12 min (80 atoms, 27 k-points, bands at 11 k-points, cell with vacuum) on 16 vCPUs (Intel Xeon), summing to 24 min.", "r²SCAN+rVV10 single point with band energies (16 atoms, 54 k-points, bands at 1 k-point): 43 s on 4 vCPUs (Intel Xeon).", "HSE06 single point (16 atoms, 54 k-points): 58 s on 32 vCPUs (AMD EPYC).", "HSE06 single point (16 atoms, 54 k-points): 2.8 min on 32 vCPUs (Intel Xeon).", "HSE06 single point with band energies (16 atoms, 54 k-points, bands at 5 k-points): 68 s on 32 vCPUs (AMD EPYC).", "HSE06 single point, 3 runs (cell with vacuum): from 44 s (16 atoms, 9 k-points) to 54 min (48 atoms, 8 k-points) on 16 vCPUs (Intel Xeon), summing to 60 min.", "Together these used 57 vCPU-hours and 4 s of an H100.", "These runs were for 6 cuts of its faces together."]}}